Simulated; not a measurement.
{"formula": "SrHfO3", "space_group": "Pnma", "property": "surface energy and band edges", "of": {"face": "(1 0 0)", "termination": "2 O, with SrO at 1.14 Å beneath it as cut"}, "method": {"name": "r²SCAN on a slab, with HSE06 for the band edges that are marked so", "program": "dft", "known_error": "In our tests on ten faces, ionisation energies were on average 0.4 eV off in HSE06 and 0.8 in r²SCAN, and up to 1.1 and 1.7 too low (MgO), and seven faces' affinities 0.3 and 0.4 eV off on average, and up to 0.9 and 1.2; the surface energy is untested."}, "notes": ["The band edges are the crystal's own, and leave out the face's states in the gap.", "The cut breaks 12.7 Sr–O (2.69 to 2.79 Å) and 8.5 Hf–O (2.08 Å) bonds per nm², besides 4.2 Sr–O (3.17 Å) contacts, for the two new faces together.", "The slab is bare and stoichiometric. A learned potential (PET-OMat) chose its cut and starting positions, from which r²SCAN relaxed it, with its middle held. A reconstruction may have been missed.", "The remaining notes are on the crystal's structure and ground state.", "The gap in r²SCAN is typically 20 to 30% too narrow, by our tests.", "With spin–orbit coupling a gap in r²SCAN is usually too narrow, so it needn't be nearer the real one than the gap without."], "caution": "Some of these results are doubtful; see the notes after them.", "structure": {"cell": {"a": 5.798, "b": 8.164, "c": 5.769}, "sites": [["Sr", "4c", 0.0264, 0.25, 0.4943], ["Hf", "4a", 0, 0, 0], ["O", "4c", 0.4848, 0.25, 0.5696], ["O", "8d", 0.2178, 0.5365, 0.7176]], "relaxed_in": "r²SCAN", "starting_structure": "a calculated one from the Materials Project", "slab": {"atoms": 60, "thickness_A": 17.4, "surface_cell": {"a": 5.77, "b": 8.16, "gamma": 90.0}}}, "values": {"surface_energy_J_per_m2": 1.46, "ionisation_energy_eV": 6.59, "electron_affinity_eV": 1.8, "ionisation_energy_hse06_eV": 7.3, "electron_affinity_hse06_eV": 1.45, "gap_at_face_eV": 4.29, "filled_surface_states_above_valence_top_eV": 0.5, "tensile_surface_stress_averaged_over_directions_N_per_m": 1.0, "outer_atoms_move_out_from_slab_middle_A": {"O": -0.34}}, "ground_state": {"method": "r²SCAN", "program": "dft", "energy_above_hull_meV_per_atom": 0, "magnetic_order": "none"}, "notes_on_the_results": {"notes": ["The surface stress isn't converged with thickness: a thinner slab gives 0.7 N/m.", "The values leave out spin–orbit coupling, which takes the crystal's gap from 4.78 to 4.67 eV, and can move both band edges."]}, "run_times": {"this_property": ["The learned potential PET-OMat, first guess at the structure, which DFT may not use (20 atoms): 11 s on 4 vCPUs (AMD EPYC).", "The learned potential PET-OMat, screening and relaxations of candidate slabs, 3 runs (at most 128 atoms): from 65 s (1 face) to 6.4 min (12 faces) on 16 vCPUs, summing to 9.1 min.", "r²SCAN single point, 5 runs (cell with vacuum): from 58 s (40 atoms, 16 k-points) to 2.4 min (60 atoms, 16 k-points) on 16 vCPUs, summing to 7.0 min.", "r²SCAN single point, 8 runs: from 9 s (20 atoms, 60 k-points) to 78 s (40 atoms, 12 k-points, cell with vacuum) on 4 vCPUs (AMD EPYC), summing to 5.6 min.", "r²SCAN relaxation in a fixed cell, 6 runs (cell with vacuum): from 94 s (40 atoms, 6 k-points, 5 steps) to 5.6 min (60 atoms, 9 k-points, 8 steps) on 16 vCPUs, summing to 21 min.", "r²SCAN single point with band energies, 3 runs (60 atoms, cell with vacuum): from 3.4 min (16 k-points, bands at 28 k-points) to 4.5 min (12 k-points, bands at 22 k-points) on 16 vCPUs (AMD EPYC), summing to 12 min.", "r²SCAN single point with band energies, 2 runs (20 atoms, bands at 1 k-point): 8 s (24 k-points) and 10 s (36 k-points) on 4 vCPUs.", "HSE06 single point with band energies (20 atoms, 24 k-points, bands at 2 k-points): 49 s on 16 vCPUs (AMD EPYC).", "HSE06 single point, 3 runs (40 atoms, cell with vacuum): from 8.8 min (9 k-points) to 9.4 min (6 k-points) on 16 vCPUs, summing to 27 min.", "Together these used 21 vCPU-hours.", "These runs were for 3 cuts of its faces together."]}}